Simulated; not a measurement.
{"formula": "NaPdAuO4", "space_group": "Imma", "property": "relaxed structure and formation energy", "method": {"name": "r²SCAN", "program": "our DFT code", "known_error": "On oxides and halides in our tests, it missed measured formation enthalpies by 0.07 eV per atom and volumes by 1% on average. Its competing phases and elements may have used any of our builds. Put on one zero, their energies agreed within 0.13 meV per atom in nine of ten, but about one magnetic run in fifty ended in another state."}, "notes": ["A learned potential took the relaxation's first steps, and DFT finished it. No distortion of lower symmetry was looked for, except any that an order of spins or orbitals brings, so the crystal may be unstable against one.", "The values with spin–orbit coupling rest on a further run, with no atom moved. All the others leave it out. In our tests on six compounds, our DFT code and VASP differed by 0.01 eV per atom on average in the coupling's effect on the formation energy.", "The hull is built from a list of measured and predicted phases of these elements, in the same method. Most of those were relaxed by a learned potential and then loosely by DFT, which in a few left the potential's cell as it was.", "In our tests the cohesive energies of 22 transition metals missed by 0.4 eV per atom on average, and a compound carries its elements' errors in proportion.", "A label such as O1 counts that element's sites, in the structure's order.", "The formation energy is relative to bcc Na, fcc Pd (ferromagnetic in r²SCAN, unlike the real metal; the moments lower that metal by about 10 meV per Pd atom), fcc Au and O₂ molecules.", "Our list of phases has no other structure of this formula, so none was compared."], "caution": "Some of these results are doubtful; see the notes after them.", "values": {"formation_energy_eV_per_atom": -0.634, "energy_above_hull_meV_per_atom": 87, "cohesive_energy_eV_per_atom": 3.49, "band_gap_eV": 0.18, "gap_is_direct": false, "least_direct_gap_eV": 0.25, "density_g_per_cm3": 6.98, "volume_Å3_per_atom": 13.27, "magnetic_order": "none", "formation_energy_with_spin_orbit_eV_per_atom": -0.647, "band_gap_with_spin_orbit_eV": 0.22, "least_direct_gap_with_spin_orbit_eV": 0.29, "dimensions_of_bonding": 3, "is_polar": false, "nearest_neighbours_Å": {"Pd–O": 2.0, "Au–O": 2.04, "Na–O": 2.2}, "neighbours": {"Na": "4 O (2 at 2.20 and 2 at 2.31 Å) [NaO₄ tetrahedron, angles 100 to 112°]", "Pd": "6 O (4 at 2.00 and 2 at 2.02 Å) [PdO₆ octahedron, angles 79 to 101°]", "Au": "6 O (4 at 2.04 and 2 at 2.74 Å) [AuO₄ square, angles 77 to 103°]", "O1": "2 Pd at 2.00 Å, 1 Na at 2.20 Å and 1 Au at 2.74 Å", "O2": "1 Pd at 2.02 Å, 2 Au at 2.04 Å and 1 Na at 2.31 Å"}, "shortest_distances_of_other_pairs_Å": {"Au–Au": 3.04, "Pd–Pd": 3.05, "Pd–Au": 3.3, "Na–Au": 3.54, "Na–Na": 3.62, "Na–Pd": 3.73}, "lowest_mixture_of_other_formulas": [{"formula": "NaPd3O6", "space_group": "P2/m", "share_of_atoms": 0.476, "formation_energy_eV_per_atom": -0.752, "structure_is_from": "our own calculations"}, {"formula": "NaAuO2", "space_group": "P2_1/c", "share_of_atoms": 0.381, "formation_energy_eV_per_atom": -0.905, "structure_is_by_analogy": true}, {"formula": "Au2O3", "space_group": "Fdd2", "share_of_atoms": 0.119, "formation_energy_eV_per_atom": -0.144, "structure_is_from": "the Materials Project"}, {"formula": "O2", "space_group": "C2/m", "share_of_atoms": 0.024, "formation_energy_eV_per_atom": -0.028, "structure_is_from": "the Materials Project"}], "energy_above_that_mixture_meV_per_atom": 87}, "structure": {"cell": {"a": 6.091, "b": 6.09, "c": 10.013}, "sites": [["Na", "4e", 0, 0.25, 0.5979], ["Pd", "4c", 0.25, 0.25, 0.25], ["Au", "4a", 0, 0, 0], ["O", "8h", 0, 0.0405, 0.2721], ["O", "8i", 0.2086, 0.25, 0.0499]], "relaxed_in": "r²SCAN", "before_relaxation": {"source": "a calculated one from the Alexandria database", "space_group": "Imma", "cell": {"a": 6.181, "b": 6.234, "c": 10.192}, "sites": [["Na", "4e", 0, 0.25, 0.6002], ["Pd", "4c", 0.25, 0.25, 0.25], ["Au", "4a", 0, 0, 0], ["O", "8h", 0, 0.0424, 0.2704], ["O", "8i", 0.2102, 0.25, 0.0499]]}}, "notes_on_the_results": {"notes": ["With a gap as narrow as this crystal's, r²SCAN can put the wrong valley lowest, as it does in Ge.", "Through its 4 O, Na shares corners with 6 Pd and 6 Au. Through its 6 O, Pd shares edges with 2 Pd and 4 Au, and corners with 6 Na. Through its 6 O, Au shares edges with 4 Pd and 2 Au, and corners with 6 Na.", "No moments survive from a start with parallel spins.", "The band gap is indirect, from the zone-boundary point k = (0, 0.5, 0.5) to a point near k = (0.37, 0.23, 0). The least direct gap lies at a point near k = (0, 0.3, 0.17). Here k is in the reciprocal axes of the conventional cell.", "Spin–orbit coupling changes the gap by at most a third, and on average narrows the direct gaps by under a third of the least one, so the bands are taken not to be inverted by it.", "In r²SCAN, a gap as narrow as this crystal's is often half the real one, or less."]}, "run_times": {"relaxation_and_ground_state": ["The learned potential PET-MAD, first guess at the structure, which DFT may not use (14 atoms): 17 s on 4 vCPUs (AMD EPYC).", "Our DFT code, r²SCAN single point, 6 runs (14 atoms): from 7 s (72 k-points, light settings) to 44 s (200 k-points) on 4 vCPUs (Intel Xeon), summing to 2.3 min.", "Our DFT code, r²SCAN relaxation (14 atoms, 5×5×5 k-mesh, 7 steps): 15 s on 16 vCPUs (Intel Xeon).", "Our DFT code, r²SCAN single point with band energies (14 atoms, 5×5×5 k-mesh, bands at 117 k-points): 5 s on 16 vCPUs (AMD EPYC).", "Our DFT code, r²SCAN single point with band energies (14 atoms, 5×5×5 k-mesh, bands at 36 k-points): 24 s on 4 vCPUs (Intel Xeon).", "Our DFT code, r²SCAN+SOC single point with band energies, 2 runs (14 atoms, 72 k-points): 12 s (bands at 12 k-points) and 18 s (with a search for the band edges over many further k-points) on 16 vCPUs (Intel Xeon).", "Together these used 25 vCPU-minutes."]}}